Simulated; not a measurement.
{"film": "phosphosilicate glass with one P to eight Si", "guest": "W", "charge": "0", "method": "Plane-wave PAW DFT in our DFT code, at Γ, in fixed periodic cells with one added atom of the guest. Many starts were proposed by a learned potential, and r²SCAN found every structure here, with a cutoff of 330 eV, coarse grids and a held total spin. Energies are single points at those structures, with a free spin and the program's search for lower electronic states, in r²SCAN, r²SCAN+rVV10 and PBEsol at 570 eV, and in HSE06 and DD-PBE0 at 510 eV. (The cutoffs are smooth, and the program's warnings quote their upper ends, 10% higher.) Another method may prefer another site, spin or path than r²SCAN's. DD-PBE0 is PBE0 with 1/ε∞ of exact exchange, here 0.46. A full shell with a wide gap was tested for a magnetic state only in r²SCAN. There is no spin–orbit coupling, and no thermal or zero-point term. A cell's highest filled and lowest empty Kohn–Sham levels are given where they lie at the guest, shifted for its images, which can put them outside the gap.", "cells": "The film is modelled by 5 periodic cells, with no surface, which were chosen from 12 for a low energy and a wide gap. Each was built from chosen groups, with no dangling bond, by Wooten, Winer and Weaire's bond switching on our own rough springs, at a chosen 2.2 g/cm³, so its chemistry is assumed, and a deposited film has more defects. The learned potential PET-MAD-S 1.6 then relaxed each, with or without a brief anneal, and kept whichever of 50 or more local disturbances lowered it, and r²SCAN+rVV10 relaxed it to zero stress. This record uses 3 of them.", "check_against_measurements": "This film and charge haven't been checked. In the method's main check, which it missed, singly charged ions' barriers in SiO₂ and As₂Se₃ were about a quarter too low. Six looser comparisons were from 56% too low to 31% too high, and four disputed or doubtful measurements were missed by factors of 2 to 9.", "known_errors": "Cells' barriers scatter by a median 21% of their mean. A missed chain leaves a barrier too high, and a missed site too low. Searched twice as hard from another seed, 11 barriers under 2.8 eV moved by a mean of 7% (37% at worst). Higher ones are usually too high: 11 moved by a mean of 12% (39% at worst), mostly downwards. The RPA, at r²SCAN's structures, differed from 113 full shells' barriers by a mean of 4%, and VASP's r²SCAN from 14 barriers by 1%. In cells four times as large, 9 barriers at charge +1 moved by a mean of 1.4%, and 3 other saddles weren't found again. Real films have rarer and deeper traps, and other defects, than a few small cells do.", "film_alone": {"atoms_in_a_cell": {"Si": 32, "P": 4, "O": 74}, "density_g_per_cm3": 2.31, "r²SCAN_permittivity_at_Γ_as_a_median_of_three_cells": {"static": 4.0, "optical": 2.19}, "gap_at_Γ_eV": {"r²SCAN": 6.0, "r²SCAN+rVV10": 5.88, "PBEsol": 5.3, "HSE06": 7.1, "DD-PBE0": 10.04}}, "definitions": "A cell's barrier is the highest top on the lowest chain of hops found that takes the guest from its lowest site to a site at least 10 Å away, and counts from the lowest site. The search, in r²SCAN, pulled the guest from the low sites in many directions, ran elastic bands between some of them, converged the saddles that mattered, and relaxed to both sides of each. The other methods were run only at the first site and r²SCAN's one or two highest tops, so they can miss their own highest. It's that atom's own barrier, with no field and no other defect. The charge is the whole cell's, and the barrier has no correction for its images. The film's strain energy is that of its atoms as they stand, with the guest taken away, over the untouched film. Its lasting change compares the last site with the first, each emptied and relaxed. Two of the film's atoms count as bonded up to 0.33 Å over their covalent radii's sum, unless both are Si, Ge, B or P and they share two or more N, O or C neighbours. A bond is listed as broken or made only if their distance also changes by over 0.5 Å, and a metal's contacts with metals, Si or Ge aren't listed.", "this_charge's_mean_energy_over_the_stablest_at_mid-gap_eV": {"r²SCAN": 0.0, "HSE06": 0.0}, "mean_barrier_eV": {"r²SCAN": 4.81, "r²SCAN+rVV10": 4.8, "PBEsol": 4.33, "HSE06": 4.6, "DD-PBE0": 4.75}, "methods_spread_percent_of_r²SCAN's": 10, "methods_agree_on_the_cells'_order": true, "rates": {"about": "log₁₀ of the rate a second of such a move, from each method's mean barrier, with an assumed prefactor of 10¹³ a second, no field, and the film and the charge unchanged. An error of 0.2 eV is 1.5 powers of ten at 400 °C.", "100 °C": {"r²SCAN": -52.0, "r²SCAN+rVV10": -51.8, "PBEsol": -45.5, "HSE06": -49.1, "DD-PBE0": -51.2, "r²SCAN's_slowest_and_fastest_cells": [-57.4, -44.8]}, "400 °C": {"r²SCAN": -23.0, "r²SCAN+rVV10": -22.9, "PBEsol": -19.4, "HSE06": -21.4, "DD-PBE0": -22.6, "r²SCAN's_slowest_and_fastest_cells": [-26.0, -19.0]}}, "by_cell": {"cell 1": {"search": "4 paths that a learned potential proposed, 653 pulls (286 of them drawing together atoms of the film that had lost a bond) and 15 bands met 386 sites and 34 converged saddles, in 32,675 force calls, of which the last 2,029 gained little or nothing.", "barrier_eV": {"r²SCAN": 4.28, "r²SCAN+rVV10": 4.28, "PBEsol": 3.99, "HSE06": 4.14, "DD-PBE0": 4.51}, "r²SCAN": {"lowest_site": {"film's_bonds_changed": {"broken": {"P–O": 4}, "made": {"P–P": 1}}, "neighbours_Å": "O 1.71, O 1.72, O 1.95, O 2.06, P 2.61", "guest's_Bader_charge_e": 2.7, "cell's_moment_μB": 0, "highest_filled_level": {"over_the_film's_valence_edge_eV": 1.37, "share_on_the_guest": 0.11}, "lowest_empty_level": {"over_the_film's_valence_edge_eV": 4.66, "share_on_the_guest": 0.53}, "film's_strain_energy_eV": 16.5, "atoms_within_3.6_Å_of_the_guest_xyz": "O 0.72 1.39 0.69; O -1.38 -0.56 0.86; O 1.33 -1.28 0.63; O -1.02 0.95 -1.52; P 0.84 -0.82 -2.33; P -1.15 -0.08 -2.67; P 2.86 -0.93 0.59; O -1.67 2.86 0.74; O 3.36 -0.45 -0.69; O 3.07 0.11 1.73; O 0.93 -2.44 -2.43"}, "highest_top": {"distance_from_the_lowest_site_Å": 7.3, "film's_bonds_changed_since_then": {"made": {"P–O": 1}}, "neighbours_Å": "O 1.71, O 1.72, O 2.22, O 2.35, O 2.60, Si 3.02", "guest's_Bader_charge_e": 1.98, "cell's_moment_μB": 0, "highest_filled_level": {"over_the_film's_valence_edge_eV": 2.85, "share_on_the_guest": 0.54}, "lowest_empty_level": {"over_the_film's_valence_edge_eV": 5.35, "share_on_the_guest": 0.61}, "film's_strain_energy_eV": 14.75, "atoms_within_3.6_Å_of_the_guest_xyz": "O -1.54 0.18 0.73; O 0.24 -1.53 -0.74; O 1.69 0.56 1.33; O 1.81 1.05 -1.07; O 0.50 2.51 0.45; Si 1.96 1.86 0.34; O -2.07 -0.72 -2.02; Si -1.40 0.63 -2.60; O -0.38 -2.49 1.87; Si 1.37 0.38 2.97; O 0.10 1.01 -3.14; Si 1.39 1.73 -2.54; O -2.30 -2.49 0.02; O -2.13 1.93 -1.94; O 0.01 1.13 3.41"}, "hops": [{"top_eV": 3.11, "top_is": "the highest point of a pull or a band, as no saddle converged", "neighbours_at_the_top_Å": "O 1.72, O 1.87, O 1.90, O 2.10, P 2.54", "next_site_eV": 0.28, "neighbours_there_Å": "O 1.71, O 1.71, O 1.93, O 2.03, P 2.67", "guest_moves_Å": 1.6, "film's_largest_move_Å": 3.0}, {"top_eV": 2.43, "top_is": "the highest point of a pull or a band, as no saddle converged", "neighbours_at_the_top_Å": "O 1.70, O 1.71, O 1.92, P 2.60, O 2.74", "next_site_eV": 0.42, "neighbours_there_Å": "O 1.71, O 1.71, O 1.94, O 2.39, P 2.48", "guest_moves_Å": 2.2, "film's_largest_move_Å": 3.9, "lesser_sites_passed": 1}, {"top_eV": 4.28, "neighbours_at_the_top_Å": "O 1.71, O 1.72, O 2.22, O 2.35, O 2.60, Si 3.02", "next_site_eV": 3.19, "neighbours_there_Å": "O 1.72, O 1.72, O 1.87, O 2.22, Si 2.55", "guest_moves_Å": 5.3, "film's_largest_move_Å": 5.0, "lesser_sites_passed": 3}, {"top_eV": 4.19, "top_is": "the highest point of a pull or a band, as no saddle converged", "neighbours_at_the_top_Å": "O 1.69, O 1.70, O 2.07, Si 2.63, O 2.65", "next_site_eV": 3.05, "neighbours_there_Å": "O 1.70, O 1.71, O 2.14", "guest_moves_Å": 1.9, "film's_largest_move_Å": 3.1}, {"top_eV": 3.81, "neighbours_at_the_top_Å": "O 1.70, O 1.71, O 2.22, O 2.27", "next_site_eV": 2.98, "neighbours_there_Å": "O 1.71, O 1.72, O 2.00, O 2.22, Si 2.49", "guest_moves_Å": 1.7, "film's_largest_move_Å": 3.1}, {"top_eV": 3.84, "neighbours_at_the_top_Å": "O 1.69, O 1.75, O 2.11, O 2.49, O 2.84", "next_site_eV": 3.54, "neighbours_there_Å": "O 1.69, O 1.76, O 2.31, O 2.38, O 2.56", "guest_moves_Å": 1.3, "film's_largest_move_Å": 3.1}], "film's_bonds_changed_at_the_end": {"made": {"Si–O": 1, "P–O": 1}}, "lasting_change_in_the_film_eV": -0.19}}, "cell 2": {"search": "10 paths that a learned potential proposed, 290 pulls (111 of them drawing together atoms of the film that had lost a bond) and 6 bands met 233 sites and 45 converged saddles, in 16,678 force calls, of which the last 7,987 gained little or nothing.", "barrier_eV": {"r²SCAN": 5.21, "r²SCAN+rVV10": 5.18, "PBEsol": 4.54, "HSE06": 5.0, "DD-PBE0": 5.18}, "r²SCAN": {"lowest_site": {"film's_bonds_changed": {"broken": {"P–O": 3}}, "neighbours_Å": "O 1.69, O 1.89, O 1.89, P 2.25, O 2.47", "guest's_Bader_charge_e": 2.35, "cell's_moment_μB": 0, "highest_filled_level": {"over_the_film's_valence_edge_eV": 1.93, "share_on_the_guest": 0.24}, "lowest_empty_level": {"over_the_film's_valence_edge_eV": 4.76, "share_on_the_guest": 0.5}, "film's_strain_energy_eV": 14.88, "atoms_within_3.6_Å_of_the_guest_xyz": "O 0.42 1.34 -0.95; O 1.33 -0.42 1.27; O -0.36 -1.60 -0.95; P -1.89 0.71 0.97; O -1.71 -0.89 1.54; Si 0.70 -2.16 -2.06; O 2.21 -1.70 -1.62; Si 1.99 0.02 2.66"}, "highest_top": {"distance_from_the_lowest_site_Å": 5.7, "film's_bonds_changed_since_then": {"made": {"P–O": 2}}, "neighbours_Å": "O 1.67, O 2.06, O 2.28, Si 2.44, O 2.53", "guest's_Bader_charge_e": 1.21, "cell's_moment_μB": 0.0, "guest's_Hirshfeld_moment_μB": 0.11, "highest_filled_level": {"over_the_film's_valence_edge_eV": 2.97, "share_on_the_guest": 0.53}, "lowest_empty_level": {"over_the_film's_valence_edge_eV": 4.31, "share_on_the_guest": 0.48}, "film's_strain_energy_eV": 9.99, "atoms_within_3.6_Å_of_the_guest_xyz": "O -1.05 1.24 -0.39; O 1.55 0.17 -1.35; O -0.33 -0.07 2.26; Si 2.24 0.92 0.31; Si 0.81 -1.23 -1.98; O 1.09 -2.20 -0.62; Si 1.15 0.56 2.84; O 1.92 1.59 1.87; O -0.56 -1.95 -2.55; O 3.19 -0.37 0.73; Si -1.87 0.33 2.76; O -2.85 -0.53 1.76"}, "hops": [{"top_eV": 2.88, "neighbours_at_the_top_Å": "O 1.70, O 1.93, P 2.36", "next_site_eV": 1.49, "neighbours_there_Å": "O 1.69, O 1.88, O 1.95, Si 2.48, P 2.59", "guest_moves_Å": 2.5, "film's_largest_move_Å": 3.4, "lesser_sites_passed": 2}, {"top_eV": 3.82, "top_is": "the highest point of a pull or a band, as no saddle converged", "neighbours_at_the_top_Å": "O 1.72, O 2.01, O 2.11, Si 2.58, O 2.68, O 2.78", "next_site_eV": 2.46, "neighbours_there_Å": "O 1.69, O 1.94, O 2.20, O 2.32, Si 2.45", "guest_moves_Å": 1.7, "film's_largest_move_Å": 1.1, "lesser_sites_passed": 1}, {"top_eV": 4.84, "top_is": "the highest point of a pull or a band, as no saddle converged", "neighbours_at_the_top_Å": "O 1.67, O 1.91, Si 2.42, O 2.68", "next_site_eV": 3.19, "neighbours_there_Å": "O 1.68, O 1.88, O 2.14, Si 2.47", "guest_moves_Å": 2.7, "film's_largest_move_Å": 4.4}, {"top_eV": 5.21, "neighbours_at_the_top_Å": "O 1.67, O 2.06, O 2.28, Si 2.44, O 2.53", "next_site_eV": 2.88, "neighbours_there_Å": "O 1.69, O 1.94, O 2.16, Si 2.50", "guest_moves_Å": 2.2, "film's_largest_move_Å": 1.6, "lesser_sites_passed": 4}, {"top_eV": 4.86, "neighbours_at_the_top_Å": "O 1.66, O 2.23, O 2.44, Si 2.56, O 2.59", "next_site_eV": 2.15, "neighbours_there_Å": "O 1.68, O 1.94, O 2.37, Si 2.41", "guest_moves_Å": 4.0, "film's_largest_move_Å": 3.4, "lesser_sites_passed": 3}, {"top_eV": 4.99, "top_is": "the highest point of a pull or a band, as no saddle converged", "neighbours_at_the_top_Å": "O 1.69, O 2.12, O 2.42, O 2.42, Si 2.45, O 2.72", "next_site_eV": 3.39, "neighbours_there_Å": "O 1.68, O 1.91, Si 2.43, P 2.44", "guest_moves_Å": 2.6, "film's_largest_move_Å": 2.6, "lesser_sites_passed": 1}], "film's_bonds_changed_at_the_end": {"broken": {"Si–O": 1}, "made": {"P–O": 2}}, "lasting_change_in_the_film_eV": 0.0}}, "cell 3": {"search": "7 paths that a learned potential proposed, 655 pulls (266 of them drawing together atoms of the film that had lost a bond) and 17 bands met 413 sites and 47 converged saddles, in 32,786 force calls, of which the last 1,949 gained little or nothing.", "barrier_eV": {"r²SCAN": 4.94, "r²SCAN+rVV10": 4.92, "PBEsol": 4.45, "HSE06": 4.66, "DD-PBE0": 4.55}, "r²SCAN": {"lowest_site": {"film's_bonds_changed": {"broken": {"P–O": 3}}, "neighbours_Å": "O 1.69, O 1.89, O 1.91, P 2.24", "guest's_Bader_charge_e": 2.26, "cell's_moment_μB": 0, "highest_filled_level": {"over_the_film's_valence_edge_eV": 2.03, "share_on_the_guest": 0.25}, "lowest_empty_level": {"over_the_film's_valence_edge_eV": 4.68, "share_on_the_guest": 0.5}, "film's_strain_energy_eV": 14.23, "atoms_within_3.6_Å_of_the_guest_xyz": "O -0.77 1.26 0.82; O -1.02 -1.32 -0.89; O 1.49 0.61 -1.02; P 0.85 -1.06 1.78; O 1.23 -2.31 0.70; Si -0.77 -2.38 -2.10; Si 2.36 1.96 -1.18; O 0.26 -1.63 -3.10; O -1.18 3.13 -1.20"}, "highest_top": {"distance_from_the_lowest_site_Å": 9.7, "film's_bonds_changed_since_then": {"broken": {"Si–O": 1}, "made": {"P–O": 3}}, "neighbours_Å": "O 2.12, O 2.18, O 2.20, P 2.24, O 2.43, Si 2.48", "guest's_Bader_charge_e": 1.16, "cell's_moment_μB": 2.0, "guest's_Hirshfeld_moment_μB": 1.52, "highest_filled_level": {"over_the_film's_valence_edge_eV": 3.15, "share_on_the_guest": 0.61}, "lowest_empty_level": {"over_the_film's_valence_edge_eV": 4.07, "share_on_the_guest": 0.58}, "film's_strain_energy_eV": 7.33, "atoms_within_3.6_Å_of_the_guest_xyz": "O -1.26 -1.04 1.36; O -2.04 0.77 -0.01; O -0.07 1.63 1.48; P 0.98 1.99 0.32; O -0.13 -1.94 -1.47; Si 0.85 -0.56 2.26; P -2.44 -0.10 1.16; O 1.81 1.87 -1.25; O 2.39 -0.01 2.47; O 1.73 -2.97 0.12; Si 1.29 -2.87 -1.42; O 2.32 2.30 1.18; Si -1.64 -2.72 -1.48; O 1.02 -2.17 2.56; O 0.51 3.49 0.00; O 0.01 0.09 3.54"}, "hops": [{"top_eV": 4.55, "top_is": "the highest point of a pull or a band, as no saddle converged", "neighbours_at_the_top_Å": "O 1.71, O 1.94, Si 2.29, P 2.33, O 2.60", "next_site_eV": 2.69, "neighbours_there_Å": "O 1.66, O 2.26, P 2.44, Si 2.45, O 2.47", "guest_moves_Å": 2.3, "film's_largest_move_Å": 2.6, "lesser_sites_passed": 3}, {"top_eV": 4.61, "neighbours_at_the_top_Å": "O 1.70, O 1.81, Si 2.42, P 2.55", "next_site_eV": 1.74, "neighbours_there_Å": "O 1.71, O 1.90, P 2.36, Si 2.46, O 2.64", "guest_moves_Å": 2.0, "film's_largest_move_Å": 3.1, "lesser_sites_passed": 2}, {"top_eV": 4.78, "top_is": "the highest point of a pull or a band, as no saddle converged", "neighbours_at_the_top_Å": "O 1.69, P 2.44, O 2.62", "next_site_eV": 3.13, "neighbours_there_Å": "O 1.70, O 1.93, Si 2.41, P 2.42", "guest_moves_Å": 3.1, "film's_largest_move_Å": 1.4, "lesser_sites_passed": 2}, {"top_eV": 4.82, "top_is": "the highest point of a pull or a band, as no saddle converged", "neighbours_at_the_top_Å": "O 1.69, O 2.06, O 2.33, Si 2.57", "next_site_eV": 2.52, "neighbours_there_Å": "O 1.71, O 1.95, O 2.29, O 2.34, Si 2.40, O 2.63", "guest_moves_Å": 4.0, "film's_largest_move_Å": 4.6, "lesser_sites_passed": 4}, {"top_eV": 4.08, "top_is": "the highest point of a pull or a band, as no saddle converged", "neighbours_at_the_top_Å": "O 1.83, O 2.01, O 2.12, O 2.22, O 2.36, Si 2.46", "next_site_eV": 2.73, "neighbours_there_Å": "O 1.85, O 2.06, O 2.26, P 2.37, Si 2.45", "guest_moves_Å": 2.0, "film's_largest_move_Å": 2.4, "lesser_sites_passed": 4}, {"top_eV": 4.94, "neighbours_at_the_top_Å": "O 2.12, O 2.18, O 2.20, P 2.24, O 2.43, Si 2.48", "next_site_eV": 3.29, "neighbours_there_Å": "O 1.85, O 1.85, O 2.02, Si 2.59, P 2.76", "guest_moves_Å": 1.4, "film's_largest_move_Å": 4.3, "lesser_sites_passed": 3}], "film's_bonds_changed_at_the_end": {"broken": {"Si–O": 1, "P–O": 1}, "made": {"Si–O": 1, "P–O": 3}}, "lasting_change_in_the_film_eV": 0.31}}}, "doubts": ["Some of these results are doubtful; see the notes after them."], "notes_on_the_results": {"doubts": ["In cell 2 the guest leaves the film damaged, so a lower way probably exists, which may be a collective one.", "At the highest top in cell 3, the state in r²SCAN, r²SCAN+rVV10 and DD-PBE0 has a moment of about 2 μB, but the structure was found with 0.", "The search in cell 3 was still finding lower chains or sites near its end."]}, "run_times": ["further relaxations at one charge, in r²SCAN at the searches' cutoff, in our DFT code, 3 runs (111 atoms): 94 to 109 s each on one H100.", "a stretch of the search for hops, in r²SCAN at the searches' cutoff, in our DFT code, 6 runs (111 atoms): 348 to 3,130 s each on one H100.", "searches for saddles and their ends with a learned potential, and not DFT, 6 runs (111 atoms): 531 to 726 s each on one shared H100.", "saddles from proposed paths, in r²SCAN at the searches' cutoff, in our DFT code, 3 runs (111 atoms): 279 to 401 s each on one H100.", "single points in r²SCAN, with the search for lower states, in our DFT code, 12 runs (110 to 111 atoms): 56 to 1,845 s each on 8 vCPUs (AMD EPYC 9755, Intel Xeon 6975P-C).", "single points in r²SCAN, then r²SCAN+rVV10, then PBEsol, with the search for lower states, in our DFT code, 8 runs (111 atoms): 235 to 816 s each on 8 vCPUs (AMD EPYC 9755).", "single points in HSE06, then DD-PBE0, with the search for lower states, in our DFT code, 8 runs (111 atoms): 31 to 72 s each on one H100.", "relaxations of the film with the guest taken out, in r²SCAN at the searches' cutoff, in our DFT code, 3 runs (110 atoms): 348 to 562 s each on 4 vCPUs (AMD EPYC 9755)."]}